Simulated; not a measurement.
{"formula": "SrIn12Bi6", "space_group": "R-3", "property": "electric field gradients and quadrupole couplings", "method": {"name": "r²SCAN+rVV10", "program": "dft", "known_error": "In our tests on 74 crystals, 83 quadrupole couplings of various elements lay typically 10% from the measured ones, and within 25% four times in five, though small ones can be far off."}, "notes": ["The gradients are for atoms at rest. Vzz is the tensor's principal value of largest size. A coupling is the size of eQVzz/h, for the isotope's tabulated quadrupole moment Q (Stone, IAEA, INDC(NDS)-0833, 2021, and for Bi arXiv:2503.19488). A site's number counts its element's sites in the structure's order. The gradients are calculated with harder PAW data than usual, which can change the gradients at elements other than Bi by about a tenth.", "Spin–orbit coupling is left out, which can move the gradients at and beside In and Bi. In our tests it moved some heavy elements' by next to nothing, and Bi's in Bi₂Se₃ by over half.", "At Sr, In1 and In2, a coarser mesh of k-points may change the gradient by up to a quarter, or by 0.04 × 10²¹ V/m² where it is small."], "structure": {"cell": {"a": 10.853, "c": 16.568}, "sites": [["Sr", "3a", 0, 0, 0], ["In", "18f", 0.0305, 0.1833, 0.1774], ["In", "18f", 0.0657, 0.2055, 0.4243], ["Bi", "18f", 0.0422, 0.4713, 0.36]], "relaxed_in": "r²SCAN+rVV10", "starting_structure": "a calculated one from the Alexandria database"}, "values": {"sites": {"Sr": {"Vzz_1e21_V_per_m2": -1.9, "asymmetry": 0.0, "isotope": "87Sr", "quadrupole_coupling_size_MHz": 14.0, "highest_NQR_line_MHz": 2.33}, "In1": {"Vzz_1e21_V_per_m2": 7.86, "asymmetry": 0.14, "isotope": "115In", "quadrupole_coupling_size_MHz": 147, "highest_NQR_line_MHz": 24.4}, "In2": {"Vzz_1e21_V_per_m2": -5.33, "asymmetry": 0.8, "isotope": "115In", "quadrupole_coupling_size_MHz": 99.5, "highest_NQR_line_MHz": 15.7}, "Bi": {"Vzz_1e21_V_per_m2": 26.3, "asymmetry": 0.49, "Vzz_axis": "at 87° to its shortest bond (to In)", "isotope": "209Bi", "quadrupole_coupling_size_MHz": 268, "highest_NQR_line_MHz": 43.9}}}, "ground_state": {"method": "r²SCAN+rVV10", "program": "dft", "energy_above_hull_meV_per_atom": 80, "magnetic_order": "none"}, "notes_on_the_results": {"notes": ["By Löwdin's projections, Bi's p orbital along the axis of Vzz holds 0.98 electrons, and the two across it 1.10 each on average. These counts move charge from anions to cations, so they compare only between sites with like neighbours, and to about 0.03 electron. In our tests an imbalance of under 0.2 electron followed the gradient poorly."]}, "run_times": {"this_property": ["r²SCAN+rVV10 single point with electric field gradients, 2 runs (19 atoms, 800 eV cutoff): 74 s (175 k-points) and 98 s (400 k-points) on 16 vCPUs (Intel Xeon).", "r²SCAN+rVV10 single point (19 atoms, 175 k-points): 30 s on 16 vCPUs (Intel Xeon).", "Together these used 54 vCPU-minutes."]}}